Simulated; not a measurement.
{"formula": "Cs3Pb2Br3Cl4", "space_group": "Immm", "property": "spin–orbit splittings at the band edges", "method": {"name": "r²SCAN with spin–orbit coupling", "program": "dft", "known_error": "In our tests on 11 semiconductors with no atom heavier than tellurium, r²SCAN's split-off energies were typically 5% under the measured ones (in Carrier and Wei, arXiv:cond-mat/0403409), while its gaps are usually too narrow, and its spin splittings have had only one test against measurement (Sakano et al., arXiv:1205.3005)."}, "notes": ["The bands, and so the gap, were made self-consistent with spin–orbit coupling, with no atom moved.", "The crystal has an inversion, which with time reversal keeps every level twofold, so no band's spins are split.", "Coordinates of k are in the reciprocal axes of the conventional cell.", "The remaining notes are on the crystal's structure and ground state.", "Without spin–orbit coupling, the gap in r²SCAN+rVV10 of a halide of Tl or Pb is typically about 10% too narrow.", "With spin–orbit coupling a gap in r²SCAN+rVV10 is usually too narrow, so it needn't be nearer the real one than the gap without."], "structure": {"cell": {"a": 5.622, "b": 5.856, "c": 28.817}, "sites": [["Cs", "2a", 0, 0, 0], ["Cs", "4i", 0, 0, 0.1819], ["Pb", "4i", 0, 0, 0.3952], ["Br", "2c", 0.5, 0.5, 0], ["Br", "4j", 0.5, 0, 0.0958], ["Cl", "4i", 0, 0, 0.2985], ["Cl", "4j", 0.5, 0, 0.3968]], "relaxed_in": "r²SCAN+rVV10", "starting_structure": "a calculated one from the Alexandria database"}, "values": {"r²SCAN_gap_without_the_coupling_eV": 2.47, "r²SCAN_gap_with_the_coupling_eV": 1.55, "valence_top_at": "zone-boundary point k = (0.5, 0.5, 0)", "conduction_bottom_at": "zone-boundary point k = (0.5, 0.5, 0)", "valence_spin_splitting_meV": 0, "valence_spin_splitting_coefficient_α_eV_Å": 0, "conduction_spin_splitting_meV": 0, "conduction_spin_splitting_coefficient_α_eV_Å": 0}, "ground_state": {"method": "r²SCAN+rVV10", "program": "dft", "energy_above_hull_meV_per_atom": 38, "magnetic_order": "none"}, "notes_on_the_results": {"notes": ["Without the coupling, neither edge is a threefold level that lies clear of the other bands, so no split-off energy is given."]}, "run_times": {"this_property": ["r²SCAN single point, 2 runs (12 atoms): 8 s (25 k-points) and 12 s (80 k-points) on 4 vCPUs (Intel Xeon).", "r²SCAN single point with band energies (12 atoms, 25 k-points, bands at 42 k-points): 9 s on 16 vCPUs (Intel Xeon).", "r²SCAN single point with band energies (12 atoms, 25 k-points, bands at 10 k-points): 10 s on 4 vCPUs (Intel Xeon).", "r²SCAN+SOC single point with band energies (12 atoms, 25 k-points, with a search for the band edges over many further k-points): 10 s on 16 vCPUs (Intel Xeon).", "Together these used 7.1 vCPU-minutes."]}}